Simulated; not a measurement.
{"formula": "TiNiBi", "space_group": "Pmma", "property": "optical response and colour of a metal", "method": {"name": "r²SCAN+rVV10", "program": "dft", "known_error": "In our tests on 21 metals, its reflectance near 633 nm missed the measured one by 4 percentage points in the median, but by 19 to 28 in copper, TiN and AuAl₂, and in an earlier test by 38 in VN."}, "notes": ["The spectrum is that of independent particles, without local fields or spin–orbit coupling. The free electrons' damping isn't calculated, but taken as 0.1 eV. The transitions between bands are smeared by 0.1 eV, and their lifetimes, which would smooth peaks and dips, are left out.", "A reflectance is a flat surface's at normal incidence, and the colour is that of its mirror reflection in daylight. They and ε are means over polarisations. The film is free-standing and has that mean ε, and the sunlight is AM1.5G. The sphere is far smaller than the wavelength, and a value for a range is a mean over photon energy. The dip is the lowest clear local minimum from 390 to 750 nm, and its place is only rough.", "Local fields would change ε most for light polarised perpendicular to its layers.", "The lowest plasmon is taken as the first energy at which ε₁ rises through zero with an ε₂ under 2, or under 5 if that zero is sharp. The strongest peak of energy loss can lie far higher. Over 8 eV ε₁ often grazes zero, so the plasmon can be many eV wide, and another zero could have counted. Its energy hasn't been tested against measurement."], "values": {"unscreened_plasma_energy_of_free_electrons_eV": 4.42, "least_unscreened_plasma_energy_over_polarisations_eV": 1.46, "polarisation_of_plasmon_and_onset": "along b", "lowest_plasmon_eV": 15.31, "interband_onset_eV": null, "reflectance_percent": {"450 nm": 57, "550 nm": 51, "633 nm": 54, "650 nm": 55}, "permittivity_at_633_nm": {"ε1": 1.9, "ε2": 20}, "dip_in_reflectance": {"wavelength_nm": 560, "reflectance_percent": 51}, "interband_ε2": {"0.5 eV": 62, "0.75 eV": 33, "1 eV": 22, "1.25 eV": 19, "1.5 eV": 20, "2 eV": 19, "3 eV": 16, "5 eV": 7.8}, "colour_CIELAB": {"L*": 78, "a*": 1, "b*": -3, "C*": 3}, "sunlight_absorbed_by_an_opaque_piece_percent": 42, "daylight_through_a_10_nm_film_percent": 22, "width_of_hyperbolic_range_eV": 0.13, "absorption_of_a_small_sphere_in_water_um2_per_um3": {"400 to 700 nm": 12, "700 to 1350 nm": 4.6}, "mean_interband_ε2_from_800_to_2500_nm": 28}, "structure": {"cell": {"a": 3.868, "b": 3.11, "c": 9.953}, "sites": [["Ti", "2e", 0.25, 0, 0.1318], ["Ni", "2f", 0.25, 0.5, 0.9308], ["Bi", "2f", 0.25, 0.5, 0.665]], "relaxed_in": "r²SCAN+rVV10", "starting_structure": "a calculated one from the Alexandria database"}, "ground_state": {"method": "r²SCAN+rVV10", "program": "dft", "energy_above_hull_meV_per_atom": 55, "magnetic_order": "none"}, "notes_on_the_results": {"notes": ["The free electrons' plasma energy is 4.42 eV (3.8 along a, 6.5 along b and 1.5 along c). The plasmon is given for light polarised along b, where the crystal conducts best. With the transitions between bands, the lowest plasmon lies at 15.31 eV, where that polarisation's ε₁ rises through zero and ε₂, with the free electrons' part, is 0.50.", "For light polarised along b, the ε₂ of the transitions between bands is already over 1 at 0.3 eV, the lowest energy that is looked at, so no onset is given. A clear window, in which it stays under 1 just above the plasmon, is looked for only where the plasmon lies under 5 eV.", "At 633 nm, by axis, ε is 0.19 + 20i along a, −9.2 + 23i along b and 15 + 16i along c. Depending on the polarisation, it reflects 53% along a, 64% along b and 46% along c, a contrast of 19 points by the unrounded values.", "The absorption of a small sphere of it in water has no strong, clear peak between 0.5 and 5 eV, but rises to 70 μm² per μm³ by 5 eV. The sphere's plasmon needs ε₁ near −3.5 and a small ε₂.", "From 1.15 eV to 1.28 eV the crystal is hyperbolic: ε₁ is negative for one polarisation and positive for another, and in both larger in size than ε₂. The loss matters least at 1.23 eV, where ε is 4.0 + 22i along a, −26 + 23i along b and 16 + 14i along c. Its lower end is set by the positive ε₁, and just beyond it ε is 14 + 14i along c. Its upper end is set by the negative ε₁, and just beyond it ε is −21 + 22i along b."]}, "run_times": {"this_property": ["r²SCAN+rVV10 single point with independent-particle optics (6 atoms, 480 k-points, 240-point k-mesh for the optics, 103 bands, k·p interpolation between the k-points): 98 s on 4 vCPUs (AMD EPYC)."]}}